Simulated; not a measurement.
{"formula": "V6AuSn", "space_group": "Pm-3", "property": "Mössbauer parameters", "of": {"nucleus": "197Au"}, "method": {"name": "r²SCAN", "program": "dft", "known_error": "Those of linear gold(I) were 11 to 38% too small, and those of square-planar gold(III) up to 1.9 mm/s off, most of all where the measured one is near zero. These runs use the DFT code's usual PAW data, as the ground state did."}, "notes": ["The hyperfine field rests on the calculated magnetic order, leaves out its orbital and dipolar parts, which can be as large, and isn't given as a value. It has hardly been tested at this nucleus, and may be several times off.", "Spin–orbit coupling is left out, which can move the gradients at and beside Au and Sn. In our tests it moved some heavy elements' by next to nothing, and Bi's in Bi₂Se₃ by over half.", "The gradients are those of the magnetic state, whose order, uneven filling of the orbitals or slight distortion can give a site a gradient or an asymmetry that the structure's symmetry forbids.", "The line was fitted to shifts from −1.47 to +2.45 mm/s, so one outside that range may be further off.", "The remaining notes are on the crystal's structure and ground state.", "r²SCAN can give a metal moments that are too large, or that the real one lacks, and can choose the wrong order."], "caution": "The crystal's structure or ground state is in some doubt; see the notes after the results.", "structure": {"cell": {"a": 4.955}, "sites": [["V", "6f", 0.2459, 0, 0.5], ["Au", "1a", 0, 0, 0], ["Sn", "1b", 0.5, 0.5, 0.5]], "relaxed_in": "r²SCAN", "starting_structure": "a calculated one from the Open Quantum Materials Database"}, "values": {"sites": {"Au": {"isomer_shift_mm_per_s": null, "quadrupole_splitting_mm_per_s": 0.5, "Vzz_1e21_V_per_m2": 4.74, "asymmetry": 0, "Vzz_axis": "along ⟨111⟩", "contact_hyperfine_field_T": null}}}, "ground_state": {"method": "r²SCAN", "program": "dft", "energy_above_hull_meV_per_atom": 19, "magnetic_order": "antiferromagnetic"}, "notes_on_the_results": {"notes": ["The parameters are for atoms at rest. Velocities are for the γ ray of 77.3 keV. The splitting has the sign of eQVzz, for the ground level's tabulated quadrupole moment Q of +547 mb (Stone, IAEA, INDC(NDS)-0833, 2021).", "At Au the isomer shift comes out as +5.56 mm/s.", "At Au the calculation gives a contact hyperfine field of zero.", "By Löwdin's projections in the DFT code, Au's d orbitals hold 9.45 electrons, and dxy + dx²−y² − (dxz + dyz)/2 − dz² is +0.02, with z along the axis of Vzz. These counts move charge from anions to cations, so they compare only between sites with like neighbours, and to about 0.03 electron. A positive imbalance makes Vzz more positive, but uneven p orbitals, which aren't counted, often outweigh it.", "The isomer shift is against a source in Pt, from the density at the nucleus by a straight line that is fitted to the measured shifts of 12 sites. It misses those by nearly a fifth of their range, so the shift isn't given as a value.", "The structure's symmetry would allow no gradient at Au, but the magnetic order, or a distortion too slight to be shown, breaks that symmetry.", "The remaining notes are on the crystal's structure and ground state.", "In its magnetic order, a distortion strains the crystal by up to 1.4% and shifts atoms by up to 0.04 Å, which is averaged out in the structure that is given."]}, "run_times": {"this_property": ["r²SCAN single point with electric field gradients (8 atoms, 3,456 k-points, spin-polarised): 2.2 min on 16 vCPUs (Intel Xeon).", "r²SCAN single point with electric field gradients on a coarser k-mesh as a check (8 atoms, 1,458 k-points, spin-polarised): 1.8 min on 16 vCPUs (Intel Xeon).", "r²SCAN single point (8 atoms, 686 k-points, spin-polarised): 61 s on 16 vCPUs (AMD EPYC).", "Together these used 81 vCPU-minutes."]}}